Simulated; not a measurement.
{"formula": "MgNi4O5(O2)2", "space_group": "P2/c", "property": "relaxed structure and formation energy", "method": {"name": "r²SCAN", "program": "dft", "known_error": "On oxides and halides in our tests, it missed measured formation enthalpies by 0.07 eV per atom and volumes by 1% on average. Its competing phases and elements may have used any of our builds. Put on one zero, their energies agreed within 0.13 meV per atom in nine of ten, but about one magnetic run in fifty ended in another state."}, "notes": ["A learned potential took the relaxation's first steps, and DFT finished it. No distortion of lower symmetry was looked for, except any that an order of spins or orbitals brings, so the crystal may be unstable against one.", "The hull is built from a list of measured and predicted phases of these elements, in the same method. Most of those were relaxed by a learned potential and then loosely by DFT, which in a few left the potential's cell as it was.", "In our tests the cohesive energies of 22 transition metals missed by 0.4 eV per atom on average, and a compound carries its elements' errors in proportion.", "A label such as Ni1 counts that element's sites, in the structure's order.", "The formation energy is relative to hcp Mg, ferromagnetic fcc Ni and O₂ molecules.", "Our list of phases has no other structure of this formula, so none was compared.", "Its gap is called direct or indirect in the zone of the magnetic cell, which is twice as large as the crystal's primitive cell and folds its bands.", "r²SCAN can choose the wrong magnetic order, or give one to a crystal that really has none."], "caution": "Some of these results are doubtful; see the notes after them.", "structure": {"cell": {"a": 7.833, "b": 5.264, "c": 11.231, "beta": 132.57}, "sites": [["Mg", "2e", 0, 0.2153, 0.25], ["Ni", "4g", 0.2082, 0.4846, 0.0434], ["Ni", "4g", 0.3573, 0.3901, 0.8438], ["O", "2f", 0.5, 0.5595, 0.25], ["O", "4g", 0.0925, 0.4275, 0.1425], ["O", "4g", 0.215, 0.1382, 0.9831], ["O", "4g", 0.2229, 0.1217, 0.8678], ["O", "4g", 0.3134, 0.3773, 0.4544]], "relaxed_in": "r²SCAN", "before_relaxation": {"source": "a calculated one from the Alexandria database", "space_group": "P2/c", "cell": {"a": 8.145, "b": 5.444, "c": 11.428, "beta": 133.7}, "sites": [["Mg", "2e", 0, 0.2153, 0.25], ["Ni", "4g", 0.1968, 0.4494, 0.0315], ["Ni", "4g", 0.3654, 0.4334, 0.8382], ["O", "2f", 0.5, 0.4889, 0.25], ["O", "4g", 0.0956, 0.4045, 0.1426], ["O", "4g", 0.1439, 0.1291, 0.9091], ["O", "4g", 0.2164, 0.1242, 0.8331], ["O", "4g", 0.314, 0.3829, 0.4567]]}}, "values": {"formation_energy_eV_per_atom": -0.943, "energy_above_hull_meV_per_atom": 272, "cohesive_energy_eV_per_atom": 4.22, "band_gap_eV": 0.68, "gap_is_direct": false, "least_direct_gap_eV": 0.71, "density_g_per_cm3": 3.93, "volume_Å3_per_atom": 12.18, "magnetic_order": "antiferromagnetic", "kind_of_order_is_decided_in_this_method": true, "net_moment_μB_per_formula_unit": 0.0, "dimensions_of_bonding": 3, "is_polar": false, "nearest_neighbours_Å": {"O–O": 1.34, "Ni–O": 1.82, "Mg–O": 2.1}, "neighbours": {"Mg": "6 O (4 at 2.10 and 2 at 2.20 Å) [2 more O at 2.68 Å]", "Ni1": "5 O at 1.82 to 1.96 Å [NiO₅ square pyramid]", "Ni2": "5 O at 1.89 to 2.01 Å", "O1": "4 Ni (2 at 1.89 and 2 at 2.01 Å)", "O2 and O5": "3 Ni at 1.82 to 2.00 Å and 1 Mg at 2.10 Å", "O3": "1 O at 1.34 Å and 1 Ni at 1.96 Å (O–O–Ni 115°)", "O4": "1 O at 1.34 Å, 1 Ni at 1.89 Å (O–O–Ni 119°) and 1 Mg at 2.20 Å"}, "shortest_distances_of_other_pairs_Å": {"Ni–Ni": 2.7, "Mg–Ni": 2.96}, "lowest_mixture_of_other_formulas": [{"formula": "MgNi4O8", "space_group": "R-3m", "share_of_atoms": 0.929, "formation_energy_eV_per_atom": -1.306, "structure_is_from": "the Materials Project"}, {"formula": "O2", "space_group": "C2/m", "share_of_atoms": 0.071, "formation_energy_eV_per_atom": -0.028, "structure_is_from": "the Materials Project"}], "energy_above_that_mixture_meV_per_atom": 272}, "notes_on_the_results": {"notes": ["In r²SCAN+U the crystal comes out ferromagnetic instead.", "The crystal's relaxation moved far from the starting structure.", "Through its 6 O, Mg shares edges with 4 Ni, and corners with 6 Ni. Through its 5 O, Ni1 shares edges with 1 Mg and 3 Ni, and corners with 1 Mg and 3 Ni (Ni–O–Ni 116 to 156°). Through its 5 O, Ni2 shares edges with 1 Mg and 3 Ni, and corners with 2 Mg and 3 Ni (Ni–O–Ni 116 to 165°).", "Without a U, the gap in r²SCAN of a compound with moments on an open d shell can be several times too narrow."]}, "run_times": {"relaxation_and_ground_state": ["The learned potential PET-OMat, first guess at the structure, which DFT may not use (28 atoms): 12 s on 4 vCPUs (Intel Xeon).", "r²SCAN single point, 50 runs: from 9 s (28 atoms, 36 k-points, light settings) to 2.2 min (28 atoms, 64 k-points, spin-polarised, light settings) on 4 vCPUs, summing to 39 min.", "r²SCAN single point, 26 runs (spin-polarised): from 10 s (28 atoms, 36 k-points, light settings) to 73 s (28 atoms, 128 k-points) on 16 vCPUs, summing to 9.9 min.", "r²SCAN single point, 4 runs (spin-polarised, light settings): from 3 s (28 atoms, 48 k-points) to 4 s (56 atoms, 32 k-points) on one H100 GPU, summing to 13 s.", "r²SCAN relaxation, 3 runs (28 atoms, spin-polarised): from 63 s (54 k-points, 7 steps) to 74 s (120 k-points, 15 steps) on 16 vCPUs, summing to 3.4 min.", "r²SCAN relaxation (56 atoms, 36 k-points, spin-polarised, 8 steps): 6 s on one H100 GPU.", "r²SCAN single point (56 atoms, 18 k-points, spin-polarised, light settings): 34 s on 16 vCPUs (Intel Xeon).", "r²SCAN single point with band energies, 2 runs (56 atoms, 64 k-points, spin-polarised): 76 s (bands at 23 k-points) and 1.8 min (bands at 72 k-points) on 16 vCPUs (AMD EPYC).", "Together these used 7.1 vCPU-hours and 19 s of an H100."]}}